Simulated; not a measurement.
{"material": "Sb(0001) on WB(112) (α-MoB structure)", "family": "metal films on borides", "design": {"metal": "Sb(0001)", "substrate": "WB(112)"}, "interface": "Sb(0001) on WB(112) (α-MoB structure)", "metal_structure": "α-arsenic", "model": "A clean film on a clean face, at 0 K. It is strained to a common cell with at least six of its atoms to a layer, and never to a smaller one or a multiple of that, even where the two lattices match, so it usually meets the face at many different sites. The work of adhesion is the work to part them, or twice the metal's surface energy if that is less. The contact angle follows from it by the Young–Dupré equation.", "method": "r²SCAN+rVV10 with PAW at 450 eV, in the DFT code. The learned potential PET-MAD searched for the face's reconstruction and the film's placing, and DFT relaxed the lowest that it found, with the ceramic's lower half held and the film's outer layers rigid. There is no dipole correction. Each material's crystal and surface energy, and an insulator's band edges, were calculated once beforehand, and aren't among this design's timed runs.", "check_against_measurements": {"summary": "The work of adhesion was compared with published wetting, mostly read at second hand (Samsonov 1973, Passerone 2006 and 2007, and others). Nearly all is of liquid drops, whose works were divided by 0.78, the median ratio of the liquids' measured tensions to the calculated surface energies. On 18 pairs, changes were 1.21 J/m² off, against 1.36 for predicting none. All 18 were calculated to wet fully, though 13 were measured at over 90°, perhaps on oxidised faces. Each value is then twice the metal's surface energy, whatever the substrate. With one disputed pair, Cu on TiB₂, the method is no better than predicting no change. The height is unchecked. Those pairs are all on TiB₂, ZrB₂ and HfB₂, so the other borides are unchecked, as are films of Sb, Bi and compounds.", "properties": {"work of adhesion": {"bar": "missed, with an error in a change of 1.21 J/m² where at most 0.45 was allowed, and 55% of signs right where 80% were needed", "least_change_taken_as_resolved": "1.3 J/m²"}}}, "work_of_adhesion_J_per_m2": 0.6, "work_to_part_J_per_m2": 1.22, "work_to_part_before_sides_relax_J_per_m2": 1.43, "work_to_part_by_PET_MAD_J_per_m2": 0.87, "given_back_as_sides_relax_J_per_m2": {"film": 0.09, "ceramic": 0.13}, "contact_angle_degrees": 0, "metal_surface_energy_J_per_m2": 0.3, "ceramic_surface_energy_mean_of_both_faces_J_per_m2": 2.81, "first_layer_above_highest_ceramic_atom_angstrom": 2.3, "first_layer_to_nearest_ceramic_atom": {"Sb–B": {"least_angstrom": 2.85, "mean_angstrom": 3.02, "film_atoms": 7, "film_atoms_near_the_least": 6, "near_means_within_angstrom": 0.35}, "Sb–W": {"least_angstrom": 2.74, "mean_angstrom": 2.8, "film_atoms": 7, "film_atoms_near_the_least": 7, "near_means_within_angstrom": 0.35}}, "in_the_top_angstrom_of_a_cell_of_the_bare_face": "4 B and 4 W", "area_angstrom2": 115.5, "film_principal_strains": [0.0535, -0.034], "angle_as_laid_between_film_shortest_in_plane_bond_and_face_shortest_repeat_degrees": 0.0, "k_mesh": [6, 1, 1], "crystals": ["WB is indexed in I41/amd, with a = 3.124 Å, c = 16.869 Å, as DFT relaxed it. It started from the Crystallography Open Database's entry 9008954, which PET-MAD relaxed first.", "Sb is indexed in R-3m, with a = 4.328 Å, c = 11.344 Å, as DFT relaxed it. It started from the Crystallography Open Database's entry 9009655, which PET-MAD relaxed first."], "structure_relaxed_by_PET_MAD": {"cell_angstrom": [[4.417, 0.0, 0.0], [0.0, 26.156, 0.0], [0.0, 0.0, 29.618]], "elements": ["B", "B", "B", "B", "B", "B", "W", "W", "W", "W", "W", "W", "W", "W", "W", "W", "W", "W", "B", "B", "B", "B", "B", "B", "B", "B", "B", "B", "B", "B", "W", "W", "W", "W", "W", "W", "W", "W", "W", "W", "W", "W", "B", "B", "B", "B", "B", "B", "B", "B", "B", "B", "B", "B", "W", "W", "W", "W", "W", "W", "W", "W", "W", "W", "W", "W", "B", "B", "B", "B", "B", "B", "B", "B", "B", "B", "B", "B", "W", "W", "W", "W", "W", "W", "W", "W", "W", "W", "W", "W", "B", "B", "B", "B", "B", "B", "Sb", "Sb", "Sb", "Sb", "Sb", "Sb", "Sb", "Sb", "Sb", "Sb", "Sb", "Sb", "Sb", "Sb", "Sb", "Sb", "Sb", "Sb", "Sb", "Sb", "Sb", "Sb", "Sb", "Sb", "Sb", "Sb", "Sb", "Sb", "Sb", "Sb", "Sb", "Sb", "Sb", "Sb", "Sb", "Sb", "Sb", "Sb", "Sb", "Sb", "Sb", "Sb"], "positions_angstrom": [[3.302, 6.413, 5.5], [3.302, 15.132, 5.5], [3.302, 23.851, 5.5], [0.013, 2.053, 5.5], [0.013, 10.772, 5.5], [0.013, 19.491, 5.5], [2.204, 2.634, 5.838], [2.204, 11.353, 5.838], [2.204, 20.072, 5.838], [1.11, 6.994, 5.838], [1.11, 15.713, 5.838], [1.11, 24.432, 5.838], [3.298, 0.02, 6.148], [3.298, 8.739, 6.148], [3.298, 17.458, 6.148], [0.016, 4.379, 6.148], [0.016, 13.098, 6.148], [0.016, 21.817, 6.148], [2.252, 5.002, 5.744], [2.252, 13.721, 5.744], [2.252, 22.44, 5.744], [1.062, 0.642, 5.743], [1.062, 9.361, 5.743], [1.062, 18.08, 5.743], [1.091, 5.796, 7.663], [1.091, 14.515, 7.663], [1.091, 23.234, 7.663], [2.222, 1.437, 7.663], [2.222, 10.156, 7.663], [2.222, 18.874, 7.663], [0.025, 2.096, 7.854], [0.025, 10.815, 7.854], [0.025, 19.534, 7.854], [3.288, 6.456, 7.854], [3.288, 15.174, 7.854], [3.288, 23.893, 7.854], [1.104, 8.185, 8.246], [1.104, 16.904, 8.246], [1.104, 25.623, 8.246], [2.209, 3.826, 8.246], [2.209, 12.545, 8.246], [2.209, 21.264, 8.246], [0.0, 4.491, 8.42], [0.0, 13.21, 8.42], [0.0, 21.928, 8.42], [3.313, 0.132, 8.42], [3.313, 8.85, 8.42], [3.313, 17.569, 8.42], [3.294, 5.243, 9.823], [3.294, 13.961, 9.805], [3.307, 22.676, 9.817], [0.022, 0.885, 9.816], [0.014, 9.601, 9.814], [0.008, 18.321, 9.808], [2.235, 1.563, 9.987], [2.228, 10.276, 9.951], [2.22, 18.996, 9.957], [1.083, 5.912, 9.975], [1.082, 14.635, 9.951], [1.099, 23.352, 9.998], [3.283, 7.644, 10.378], [3.281, 16.356, 10.359], [3.308, 25.08, 10.365], [0.02, 3.294, 10.383], [0.027, 12.003, 10.363], [0.019, 20.727, 10.376], [2.214, 3.973, 10.61], [2.212, 12.682, 10.548], [2.216, 21.401, 10.587], [1.095, 8.322, 10.564], [1.093, 17.036, 10.551], [1.115, 25.76, 10.578], [1.059, 4.726, 12.191], [1.042, 13.469, 12.236], [1.096, 22.107, 12.205], [2.282, 0.326, 12.16], [2.272, 9.133, 12.235], [2.237, 17.788, 12.24], [0.048, 1.018, 12.101], [0.034, 9.78, 12.046], [0.011, 18.449, 12.039], [3.292, 5.418, 12.118], [3.274, 14.117, 12.033], [3.322, 22.828, 12.12], [1.076, 7.191, 12.455], [1.049, 15.839, 12.42], [1.105, 24.53, 12.422], [2.234, 2.74, 12.464], [2.241, 11.524, 12.429], [2.227, 20.14, 12.44], [0.052, 3.346, 12.655], [0.045, 12.086, 12.67], [0.03, 20.765, 12.698], [3.268, 7.753, 12.672], [3.247, 16.421, 12.671], [3.291, 25.167, 12.642], [3.089, 30.674, 14.823], [5.438, 27.078, 14.822], [3.891, 49.475, 14.906], [2.676, 37.969, 15.134], [5.206, 34.152, 15.142], [2.107, 45.744, 15.139], [4.82, 41.869, 15.102], [5.283, 29.54, 16.388], [3.276, 25.784, 16.358], [1.722, 48.195, 16.566], [4.918, 36.722, 16.58], [3.033, 33.091, 16.693], [4.384, 44.389, 16.514], [2.638, 40.531, 16.504], [5.194, 31.928, 18.826], [3.301, 28.191, 18.826], [1.408, 24.455, 18.826], [4.563, 39.401, 18.826], [2.67, 35.664, 18.826], [3.932, 46.874, 18.826], [2.039, 43.138, 18.826], [3.091, 30.682, 20.336], [5.615, 26.946, 20.336], [3.722, 49.366, 20.336], [2.46, 38.156, 20.336], [4.984, 34.419, 20.336], [1.829, 45.629, 20.336], [4.353, 41.892, 20.336], [5.405, 29.437, 22.608], [3.511, 25.7, 22.608], [1.618, 48.12, 22.608], [4.774, 36.91, 22.608], [2.88, 33.174, 22.608], [4.142, 44.383, 22.608], [2.249, 40.647, 22.608], [5.194, 31.928, 24.118], [3.301, 28.191, 24.118], [1.408, 24.455, 24.118], [4.563, 39.401, 24.118], [2.67, 35.664, 24.118], [3.932, 46.874, 24.118], [2.039, 43.138, 24.118]]}, "structure_relaxed_by_DFT": {"cell_angstrom": [[4.417, 0.0, 0.0], [0.0, 26.156, 0.0], [0.0, 0.0, 29.618]], "elements": ["B", "B", "B", "B", "B", "B", "W", "W", "W", "W", "W", "W", "W", "W", "W", "W", "W", "W", "B", "B", "B", "B", "B", "B", "B", "B", "B", "B", "B", "B", "W", "W", "W", "W", "W", "W", "W", "W", "W", "W", "W", "W", "B", "B", "B", "B", "B", "B", "B", "B", "B", "B", "B", "B", "W", "W", "W", "W", "W", "W", "W", "W", "W", "W", "W", "W", "B", "B", "B", "B", "B", "B", "B", "B", "B", "B", "B", "B", "W", "W", "W", "W", "W", "W", "W", "W", "W", "W", "W", "W", "B", "B", "B", "B", "B", "B", "Sb", "Sb", "Sb", "Sb", "Sb", "Sb", "Sb", "Sb", "Sb", "Sb", "Sb", "Sb", "Sb", "Sb", "Sb", "Sb", "Sb", "Sb", "Sb", "Sb", "Sb", "Sb", "Sb", "Sb", "Sb", "Sb", "Sb", "Sb", "Sb", "Sb", "Sb", "Sb", "Sb", "Sb", "Sb", "Sb", "Sb", "Sb", "Sb", "Sb", "Sb", "Sb"], "positions_angstrom": [[3.302, 6.413, 5.5], [3.302, 15.132, 5.5], [3.302, 23.851, 5.5], [0.013, 2.053, 5.5], [0.013, 10.772, 5.5], [0.013, 19.491, 5.5], [2.204, 2.634, 5.838], [2.204, 11.353, 5.838], [2.204, 20.072, 5.838], [1.11, 6.994, 5.838], [1.11, 15.713, 5.838], [1.11, 24.432, 5.838], [3.298, 0.02, 6.148], [3.298, 8.739, 6.148], [3.298, 17.458, 6.148], [0.016, 4.379, 6.148], [0.016, 13.098, 6.148], [0.016, 21.817, 6.148], [2.252, 5.002, 5.744], [2.252, 13.721, 5.744], [2.252, 22.44, 5.744], [1.062, 0.642, 5.743], [1.062, 9.361, 5.743], [1.062, 18.08, 5.743], [1.091, 5.796, 7.663], [1.091, 14.515, 7.663], [1.091, 23.234, 7.663], [2.222, 1.437, 7.663], [2.222, 10.156, 7.663], [2.222, 18.874, 7.663], [0.025, 2.096, 7.854], [0.025, 10.815, 7.854], [0.025, 19.534, 7.854], [3.288, 6.456, 7.854], [3.288, 15.174, 7.854], [3.288, 23.893, 7.854], [1.104, 8.185, 8.246], [1.104, 16.904, 8.246], [1.104, 25.623, 8.246], [2.209, 3.826, 8.246], [2.209, 12.545, 8.246], [2.209, 21.264, 8.246], [0.0, 4.491, 8.42], [0.0, 13.21, 8.42], [0.0, 21.928, 8.42], [3.313, 0.132, 8.42], [3.313, 8.85, 8.42], [3.313, 17.569, 8.42], [3.297, 5.248, 9.808], [3.296, 13.963, 9.805], [3.309, 22.675, 9.811], [0.021, 0.884, 9.808], [0.017, 9.603, 9.812], [0.01, 18.32, 9.809], [2.236, 1.559, 9.976], [2.234, 10.277, 9.945], [2.223, 18.994, 9.946], [1.082, 5.915, 9.97], [1.076, 14.636, 9.946], [1.096, 23.34, 9.975], [3.287, 7.638, 10.372], [3.282, 16.352, 10.359], [3.306, 25.077, 10.357], [0.013, 3.289, 10.367], [0.028, 11.998, 10.36], [0.019, 20.712, 10.369], [2.206, 3.972, 10.578], [2.207, 12.678, 10.534], [2.21, 21.398, 10.571], [1.105, 8.31, 10.544], [1.101, 17.023, 10.528], [1.117, 25.742, 10.555], [1.085, 4.695, 12.21], [1.068, 13.456, 12.314], [1.111, 22.087, 12.229], [2.259, 0.306, 12.19], [2.252, 9.128, 12.313], [2.227, 17.78, 12.358], [0.036, 0.991, 12.098], [0.018, 9.758, 12.031], [-0.0, 18.419, 12.023], [3.31, 5.405, 12.113], [3.293, 14.1, 12.021], [3.333, 22.788, 12.112], [1.085, 7.176, 12.444], [1.073, 15.818, 12.41], [1.099, 24.503, 12.397], [2.24, 2.715, 12.423], [2.227, 11.497, 12.418], [2.223, 20.107, 12.426], [0.041, 3.319, 12.646], [0.03, 12.062, 12.673], [0.018, 20.731, 12.683], [3.278, 7.727, 12.676], [3.266, 16.402, 12.689], [3.297, 25.118, 12.654], [3.055, 30.753, 14.82], [5.429, 27.179, 14.798], [3.906, 49.542, 14.839], [2.639, 37.924, 15.117], [5.201, 34.132, 15.129], [2.102, 45.737, 15.126], [4.81, 41.825, 15.076], [5.25, 29.611, 16.36], [3.242, 25.851, 16.282], [1.743, 48.218, 16.496], [4.921, 36.691, 16.549], [3.017, 33.089, 16.695], [4.379, 44.362, 16.476], [2.617, 40.494, 16.472], [5.194, 31.929, 18.724], [3.301, 28.192, 18.724], [1.408, 24.455, 18.724], [4.564, 39.402, 18.724], [2.67, 35.665, 18.724], [3.932, 46.875, 18.724], [2.039, 43.139, 18.724], [3.091, 30.683, 20.234], [5.615, 26.947, 20.234], [3.722, 49.366, 20.234], [2.46, 38.156, 20.234], [4.984, 34.42, 20.234], [1.829, 45.63, 20.234], [4.353, 41.893, 20.234], [5.405, 29.438, 22.505], [3.512, 25.701, 22.505], [1.618, 48.121, 22.505], [4.774, 36.911, 22.505], [2.881, 33.174, 22.505], [4.143, 44.384, 22.505], [2.25, 40.648, 22.505], [5.194, 31.929, 24.016], [3.301, 28.192, 24.016], [1.408, 24.455, 24.016], [4.564, 39.402, 24.016], [2.67, 35.665, 24.016], [3.932, 46.875, 24.016], [2.039, 43.139, 24.016]]}, "work_of_adhesion_is_capped": "The calculated work to part is larger than the metal's own work of cohesion, so the work of adhesion is the latter. The work to part is the interface's, and a margin of under about 0.1 J/m² doesn't settle which would break first.", "run_times": ["search of a film's placings with PET-MAD (138 atoms): 125 s on 16 vCPUs (AMD EPYC).", "r²SCAN+rVV10 relaxation of a slab, 5 runs (42 to 138 atoms): 97 to 826 s each on 16 vCPUs (AMD EPYC, Intel Xeon)."]}